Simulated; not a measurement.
{"formula": "Ba3Al2HfO8", "space_group": "P-3m1", "property": "elastic stiffness", "method": {"name": "r²SCAN, from the stresses under strains of about 1% with the atoms relaxed, at 0 K", "program": "dft", "known_error": "In our tests of r²SCAN on semiconductors and insulators without moments, the bulk modulus was typically 6% from the measured one (167 crystals), and the shear modulus 4%, mostly too high (57)."}, "notes": ["The constants are the independent ones, in Voigt's notation, with x along a and y in the plane of a and b.", "The first three moduli are a polycrystal's, as Hill's means of Reuss's and Voigt's bounds, and they give the sound speeds and the Debye temperature. The hydrostatic bulk modulus is a single crystal's, in the limit of zero pressure. The minimum conductivity is Cahill's estimate of what vibrations alone would carry in the same solid fully disordered, at high temperature, and isn't the crystal's.", "An elastically stable crystal can still have unstable vibrations.", "The values leave out spin–orbit coupling.", "The remaining notes are on the crystal's structure and ground state.", "The gap in r²SCAN is typically 20 to 30% too narrow, by our tests."], "structure": {"cell": {"a": 5.749, "c": 7.408}, "sites": [["Ba", "1a", 0, 0, 0], ["Ba", "2d", "1/3", "2/3", 0.3196], ["Al", "2d", "1/3", "2/3", 0.7648], ["Hf", "1b", 0, 0, 0.5], ["O", "2d", "1/3", "2/3", 0.9946], ["O", "6i", 0.1688, 0.8312, 0.6674]], "relaxed_in": "r²SCAN", "starting_structure": "a calculated one from the Alexandria database"}, "values": {"bulk_modulus_GPa": 112, "shear_modulus_GPa": 61.9, "young_modulus_GPa": 157, "poisson_ratio": 0.27, "elastically_stable": true, "elastic_constants_GPa": {"C11": 222, "C12": 65.2, "C13": 50.6, "C33": 231, "C44": 42.5, "C14": -12.9}, "density_g_per_cm3": 6.05, "hydrostatic_bulk_modulus_GPa": 112, "bulk_modulus_bounds_GPa": [112, 112], "shear_modulus_bounds_GPa": [57.3, 66.6], "universal_anisotropy_index": 0.81, "bulk_over_shear_modulus": 1.81, "young_moduli_along_x_y_z_GPa": [191, 191, 213], "linear_compressibilities_along_x_y_z_per_TPa": [2.95, 2.95, 3.04], "longitudinal_sound_speed_km_per_s": 5.67, "transverse_sound_speed_km_per_s": 3.2, "mean_sound_speed_km_per_s": 3.56, "debye_temperature_K": 428, "minimum_lattice_thermal_conductivity_W_per_m_K": 1.1}, "ground_state": {"method": "r²SCAN", "program": "dft", "energy_above_hull_meV_per_atom": 50, "magnetic_order": "none"}, "run_times": {"this_property": ["r²SCAN relaxation in a fixed cell for the elastic constants, 4 runs (14 atoms, 100 k-points): from 12 s (5 steps) to 16 s (6 steps) on 16 vCPUs (AMD EPYC), summing to 57 s.", "r²SCAN relaxation in a fixed cell for the elastic constants (14 atoms, 100 k-points, 3 steps): 16 s on 4 vCPUs (AMD EPYC).", "Together these used 16 vCPU-minutes."]}}